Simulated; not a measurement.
{"formula": "Rb2ZrBr4Cl2", "space_group": "I4/mmm", "property": "refractive index and optical absorption", "method": {"name": "r²SCAN+rVV10 by independent particles, moved to HSE06's gap, without excitons, local fields, phonons or spin–orbit coupling", "program": "dft", "known_error": "In our tests on 54 crystals with direct gaps over 1.2 eV, it missed the refractive index measured below the gap by 3% on average, while Abbe numbers were about a quarter too high, and absorption near the edge was often only half the measured."}, "notes": ["The onsets share the error of HSE06's gap. In our tests on 150 semiconductors to which it gave 1 to 4 eV, HSE06 missed the measured gap by 0.3 eV on average, and was up to about 1 eV too narrow in ionic ones.", "The remaining notes are on the crystal's structure and ground state.", "The gap of a halide in r²SCAN+rVV10 is typically 25 to 35% too narrow, by our tests."], "caution": "Some of these results are doubtful; see the notes after them.", "structure": {"cell": {"a": 7.468, "c": 10.175}, "sites": [["Rb", "4d", 0, 0.5, 0.25], ["Zr", "2a", 0, 0, 0], ["Br", "8h", 0.2493, 0.2493, 0], ["Cl", "4e", 0, 0, 0.2412]], "relaxed_in": "r²SCAN+rVV10", "starting_structure": "a calculated one, made by putting other elements into a structure from the Materials Project or the Crystallography Open Database and relaxing it with the learned potential PET-OMat"}, "values": {"refractive_index_at_long_wavelengths": 1.87, "electronic_permittivity": 3.49, "refractive_index_at_589_nm": 1.93, "refractive_index_at_589_nm_by_polarisation": {"across c": 1.95, "along c": 1.89}, "birefringence_at_long_wavelengths": 0.045, "birefringence_at_589_nm": 0.058, "abbe_number": 19, "onset_of_direct_absorption_at_1_per_μm_eV": 4.06, "onset_above_band_gap_eV": 0.29, "onset_of_direct_absorption_at_10_per_μm_eV": 4.19, "direct_absorption_at_589_nm_per_μm": 0, "efficiency_of_an_ideal_solar_cell_0.5_μm_thick_by_direct_absorption_percent": 0.1}, "ground_state": {"method": "r²SCAN+rVV10", "program": "dft", "energy_above_hull_meV_per_atom": 2, "magnetic_order": "none"}, "notes_on_the_results": {"notes": ["Every transition is moved up by 0.74 eV, which makes the least direct gap 3.77 eV, as in HSE06. That is also its band gap.", "The transition across r²SCAN+rVV10's least direct gap, at Γ, is forbidden or nearly so: its Kane energy 2|p|²/m is under 0.01 eV. The first transition at that point whose mean Kane energy is 1 eV or more lies 0.32 eV higher.", "Some polarisation reaches 1 per μm at 4.01 eV, and at 4.25 eV all of them do, a spread of 0.25 eV. By axis, it is first reached at 4.01 eV across c and 4.25 eV along c.", "Up to 11 eV, the mean ε₂, smoothed by 0.1 eV, has peaks of 4.0 at 4.9 eV, 3.0 at 7.1 eV, 4.3 at 9.2 eV and 3.4 at 10.5 eV.", "Spin–orbit coupling, which is left out, narrows the band gap by 0.06 eV, and may move the onsets by as much.", "The remaining notes are on the crystal's structure and ground state.", "The crystal's relaxation began in space group I4/m with 9 atoms in the primitive cell, and ended within 0.03 Å of the higher symmetry of space group I4/mmm."]}, "run_times": {"this_property": ["HSE06 single point with band energies (9 atoms, 16 k-points, bands at 2 k-points): 6 s on 16 vCPUs (AMD EPYC).", "r²SCAN+rVV10 single point with independent-particle optics (9 atoms, 75 k-points, 91 bands, k·p interpolation between the k-points): 43 s on 4 vCPUs (AMD EPYC).", "r²SCAN+rVV10 single point with independent-particle optics (9 atoms, 75 k-points, 1 k-point for the optics, 26 empty bands): 25 s on 4 vCPUs (Intel Xeon).", "Together these used 6.1 vCPU-minutes."]}}